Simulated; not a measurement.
{"formula": "Zr2GeSi", "space_group": "P2_1/m", "property": "plasma frequency and Fermi velocity", "method": {"name": "r²SCAN", "program": "The DFT code and BoltzTraP2 26.3.1", "known_error": "In our tests on 28 metals, its plasma frequencies missed the measured ones by 13% in the median and were mostly too high, most of all in the magnets Fe and FeSn, at 1.7 and 2.6 times the measured."}, "notes": ["BoltzTraP2 interpolated the bands from 7990 irreducible k-points. The sums over the Fermi surface are at 300 K, without spin–orbit coupling. The plasma frequency is Drude's, unscreened. All electrons are taken to have one mean free path λ, which isn't calculated. Correlations that make electrons heavier are left out."], "values": {"plasma_frequency_eV": 2.56, "rms_fermi_velocity_1e5_m_per_s": 4.84, "resistivity_times_mean_free_path_1e-16_ohm_m2": 37.9, "lowest_plasma_frequency_eV": 2.49, "highest_plasma_frequency_eV": 2.6, "resistivity_times_mean_free_path_along_best_axis_1e-16_ohm_m2": 35.7, "resistivity_times_mean_free_path_along_worst_axis_1e-16_ohm_m2": 41.5}, "structure": {"cell": {"a": 5.359, "b": 3.845, "c": 7.075, "beta": 90.24}, "sites": [["Zr", "2e", 0.1247, 0.25, 0.1688], ["Zr", "2e", 0.369, 0.25, 0.6842], ["Ge", "2e", 0.8464, 0.25, 0.5484], ["Si", "2e", 0.6353, 0.25, 0.042]], "relaxed_in": "r²SCAN", "starting_structure": "a calculated one from the Open Quantum Materials Database"}, "ground_state": {"method": "r²SCAN", "program": "dft", "energy_above_hull_meV_per_atom": 0, "magnetic_order": "none"}, "notes_on_the_results": {"notes": ["The plasma frequency is 2.60 eV along [10−1], 2.58 along b and 2.49 at 16° from [101], with a root mean square of 2.56. On their own k-mesh, these sums have 0.19 states per eV and atom at the Fermi level.", "The resistivity times λ is 35.7 × 10⁻¹⁶ Ω m² along b, 36.9 at 16° from [10−1] and 41.5 at 21° from the normal to the bc plane, with a harmonic mean of 37.9."]}, "run_times": {"this_property": ["r²SCAN single point with band energies, 13 runs (8 atoms, 320 k-points): from 8 s (bands at 147 k-points) to 30 s (bands at 1,997 k-points) on 16 vCPUs (AMD EPYC), summing to 3.9 min.", "BoltzTraP2, band interpolation and Boltzmann transport, 4 runs (8 atoms, 5 bands): from 3 s (147 irreducible k-points) to 38 s (2,775 irreducible k-points) on 4 vCPUs (AMD EPYC), summing to 49 s.", "BoltzTraP2, band interpolation and Boltzmann transport (8 atoms, 5 bands, 7,990 irreducible k-points): 2.8 min on 32 vCPUs (Intel Xeon).", "Together these used 2.6 vCPU-hours."]}}